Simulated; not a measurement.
{"formula": "MnAu2I4", "space_group": "I-42m", "property": "relaxed structure and formation energy", "method": {"name": "r²SCAN+U+rVV10 (U = 1.7 eV on Mn)", "program": "our DFT code", "known_error": "On oxides and halides with a U in our tests, it missed measured formation enthalpies by 0.03 eV per atom and volumes by 2% on average. Its competing phases and elements may have used any of our builds. Put on one zero, their energies agreed within 0.13 meV per atom in nine of ten, but about one magnetic run in fifty ended in another state."}, "notes": ["A learned potential took the relaxation's first steps, and DFT finished it. No distortion of lower symmetry was looked for, except any that an order of spins or orbitals brings, so the crystal may be unstable against one.", "The values with spin–orbit coupling rest on a further run, with no atom moved and the spins started along c. All the others leave it out. In our tests on six compounds, our DFT code and VASP differed by 0.01 eV per atom on average in the coupling's effect on the formation energy.", "The hull is built from a list of measured and predicted phases of these elements, in the same method. Most of those were relaxed by a learned potential and then loosely by DFT, which in a few left the potential's cell as it was.", "The energies of the metals with a U, and of O₂, F₂ and Cl₂, each have a shift that is fitted to measured formation enthalpies.", "The formation energy is relative to Mn's fitted energy, fcc Au and solid I₂.", "Our list of phases has no other structure of this formula, so none was compared.", "Its gap is called direct or indirect in the zone of the magnetic cell, which is twice as large as the crystal's primitive cell and folds its bands.", "In our tests on five chlorides and bromides, the gap in r²SCAN with a U was up to 1.5 eV too narrow.", "With spin–orbit coupling a gap in r²SCAN+U+rVV10 is usually too narrow, so it needn't be nearer the real one than the gap without.", "r²SCAN+U+rVV10 can choose the wrong magnetic order, or give one to a crystal that really has none."], "structure": {"cell": {"a": 6.377, "c": 11.92}, "sites": [["Mn", "2a", 0, 0, 0], ["Au", "4d", 0, 0.5, 0.25], ["I", "8i", 0.2627, 0.2627, 0.114]], "relaxed_in": "r²SCAN+U+rVV10 (U = 1.7 eV on Mn)", "before_relaxation": {"source": "a calculated one from the Alexandria database", "space_group": "I-42m", "cell": {"a": 6.532, "c": 12.228}, "sites": [["Mn", "2a", 0, 0, 0], ["Au", "4d", 0, 0.5, 0.25], ["I", "8i", 0.249, 0.249, 0.1172]]}}, "values": {"formation_energy_eV_per_atom": -0.244, "energy_above_hull_meV_per_atom": 138, "band_gap_eV": 1.5, "gap_is_direct": true, "least_direct_gap_eV": 1.5, "density_g_per_cm3": 6.55, "volume_Å3_per_atom": 34.62, "magnetic_order": "antiferromagnetic", "kind_of_order_is_decided_in_this_method": true, "net_moment_μB_per_formula_unit": 0.0, "formation_energy_with_spin_orbit_eV_per_atom": -0.213, "band_gap_with_spin_orbit_eV": 1.33, "dimensions_of_bonding": 3, "is_polar": false, "nearest_neighbours_Å": {"Mn–I": 2.73, "Au–I": 2.78}, "neighbours": {"Mn": "4 I at 2.73 Å [MnI₄ tetrahedron, angles 104 to 120°]", "Au": "4 I at 2.78 Å [AuI₄ tetrahedron]", "I": "1 Mn at 2.73 Å and 2 Au at 2.78 Å"}, "lowest_mixture_of_other_formulas": [{"formula": "MnI2", "space_group": "P-3m1", "share_of_atoms": 0.429, "formation_energy_eV_per_atom": -0.848, "structure_is_from": "the Materials Project"}, {"formula": "AuI3", "space_group": "P2_1/c", "share_of_atoms": 0.381, "formation_energy_eV_per_atom": -0.049, "structure_is_by_analogy": true}, {"formula": "Au", "share_of_atoms": 0.191}], "energy_above_that_mixture_meV_per_atom": 138}, "notes_on_the_results": {"notes": ["Through its 4 I, Mn shares corners with 8 Au. Through its 4 I, Au shares corners with 4 Mn and 4 Au (Au–I–Au 108°).", "Occupations of the d shells' natural orbitals, out of 1 for each spin, with U = 1.7 eV on Mn: Mn, majority 1.00 × 5 and minority 0.10, 0.07 × 2, 0.03 × 2."]}, "run_times": {"relaxation_and_ground_state": ["The learned potential PET-OMat, first guess at the structure, which DFT may not use (7 atoms): 9 s on 4 vCPUs (Intel Xeon).", "Our DFT code, r²SCAN+U+rVV10 single point, 7 runs (spin-polarised): from 12 s (7 atoms, 3×3×3 k-mesh, light settings) to 33 s (7 atoms, 144 k-points) on 4 vCPUs (Intel Xeon), summing to 2.4 min.", "Our DFT code, r²SCAN+U+rVV10 single point, 2 runs (14 atoms, spin-polarised): 18 s (32 k-points, light settings) and 20 s (72 k-points) on 16 vCPUs (Intel Xeon).", "Our DFT code, r²SCAN+U+rVV10 relaxation (7 atoms, 36 k-points, spin-polarised, 6 steps): 57 s on 4 vCPUs (Intel Xeon).", "Our DFT code, r²SCAN+U+rVV10 single point with band energies, 3 runs (14 atoms, spin-polarised): from 15 s (18 k-points, bands at 9 k-points) to 75 s (72 k-points, bands at 24 k-points) on 16 vCPUs (Intel Xeon), summing to 1.9 min.", "Our DFT code, r²SCAN+U+rVV10+SOC single point with band energies, 2 runs (14 atoms, 18 k-points): 17 s (with a search for the band edges over many further k-points) and 47 s (bands at 9 k-points) on 16 vCPUs.", "Together these used 72 vCPU-minutes."]}}